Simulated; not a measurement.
{"formula": "YZrGa4", "space_group": "Immm", "property": "orbital make-up of the electronic states", "method": {"name": "r²SCAN, with Löwdin's projections of the states", "program": "our DFT code", "known_error": "In our tests on 61 crystals, our DFT code and VASP agreed within 0.05 eV on a centre and 1 point on a share nine times in ten, but another choice of orbitals often changes a share by 10 to 60% of itself, and typically moves a centre by 0.1 eV, or by 0.3 for an early metal's d and 0.7 for a metal's p."}, "notes": ["Our DFT code projects the states on free atoms' orbitals, made orthogonal by Löwdin's method, and our own script averages over energy, so counts and shares are approximate.", "A shell's centre is the mean energy of the middle 80% of its filled states, over all its element's atoms, and its marks are the means around their 10% and 90% points. Its count includes its share of the bonds, so a formally empty shell has one too.", "Energies are from the Fermi level, and states are counted down to −17 eV. A shell may have gaps between its marks, so its centre is a mean and needn't be a level. Weight in a distant band can pull a mark far out, and the centre too.", "Densities of states are of both spins, and are converged to about 5%, except beside narrow peaks and in dips. Those at the Fermi level are averaged over about 0.1 eV, so beside a steep edge they take in its tail.", "The rest of the states lies in shells that aren't named, such as most elements' outer s, or in no orbital, as between the atoms. Most metals' empty p shells aren't projected on, so their neighbours' counts and shares take in part of that weight.", "The d shell of Y is wide enough to take in part of the neighbours' states, so its weight in the filled states and at the Fermi level can be too high."], "values": {"filled_shells": {"Y 4d": {"electrons_per_atom": 2.2, "centre_eV": -2.32, "lower_mark_eV": -7.4, "upper_mark_eV": -0.4}, "Zr 4d": {"electrons_per_atom": 3.0, "centre_eV": -1.8, "lower_mark_eV": -5.8, "upper_mark_eV": -0.4}, "Ga 4s": {"electrons_per_atom": 0.9, "centre_eV": -7.64, "lower_mark_eV": -10.0, "upper_mark_eV": -3.9}, "Ga 4p": {"electrons_per_atom": 2.3, "centre_eV": -3.28, "lower_mark_eV": -7.9, "upper_mark_eV": -1.0}}, "states_at_the_fermi_level_per_eV_per_atom": 0.31, "mean_states_per_eV_per_atom_in_ranges_from_the_fermi_level": {"−1.5 to 0 eV": 0.5, "−0.3 to 0 eV": 0.34, "0 to 0.3 eV": 0.32, "0 to 1.5 eV": 0.3}, "shares_at_the_fermi_level_percent": {"Zr 4d": 37, "Y 4d": 30, "Ga 4p": 29, "Ga 4s": 2, "the rest": 2}, "states_at_the_fermi_level_per_eV_per_atom_of_its_element": {"Y 4d": 0.55, "Zr 4d": 0.68, "Ga 4s": 0.009, "Ga 4p": 0.13}}, "structure": {"cell": {"a": 4.118, "b": 7.166, "c": 7.764}, "sites": [["Y", "2a", 0, 0, 0], ["Zr", "2c", 0.5, 0.5, 0], ["Ga", "8l", 0, 0.334, 0.2475]], "relaxed_in": "r²SCAN", "starting_structure": "a calculated one from the Alexandria database"}, "ground_state": {"method": "r²SCAN", "program": "our DFT code", "energy_above_hull_meV_per_atom": 62, "magnetic_order": "none"}, "notes_on_the_results": {"notes": ["Within 1.5 eV of the Fermi level the density of states, per eV and atom and averaged over about 0.1 eV, is highest (0.61) at −0.75 eV. Within 1.5 eV of the Fermi level it is lowest (0.11) at +0.65 eV."]}, "run_times": {"this_property": ["Our DFT code, r²SCAN single point with density of states (6 atoms, 10×10×10 k-mesh, 18×18×18 k-mesh for the density of states): 22 s on 16 vCPUs (AMD EPYC)."]}}